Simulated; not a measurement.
{"series": "Competing phases: rutile TiO₂ with 1 M for Ti and 1 W for Ti in 16 formula units, in the lowest arrangement found, stress-free", "what_changes": "M", "about": "These values are gathered from the members' own records, and the series may have further members that aren't given here. A pair of members is compared in the methods that have both. The methods disagree on it if two put it in opposite orders, each by more than any stated margin, and it's otherwise too close to tell if one is within that margin. Signs are counted likewise. A percentage is null where the mean size is within the margin. Agreement between methods doesn't show that they're right.", "quantities": [{"quantity": "the anatase phase's energy over the rutile one's, in meV per formula unit", "methods_and_checks": ["DFT in VASP at 0 K, in small ordered cells, from structures that the learned potential PET-MAD proposed. Each functional has its own relaxations, but for HSE06, which is on the r²SCAN+rVV10 structures. Of the checks against measurements that bear on such cells, r²SCAN+rVV10 passed none and missed 1, as the members' records say. A doped cell is one arrangement in one shape of cell, either of which can decide the sign of a change. Every method here puts undoped anatase, brookite and α-PbO₂-type TiO₂ below rutile, though all three are measured to lie above it."], "members": [{"member": "Be", "note": "The rutile cell is partly rebuilt, since its framework has 1 bond that the ideal phase lacks. ", "r²SCAN+rVV10": 29.5, "PBEsol": -19.5, "LDA": 6.0, "HSE06": -49.7}, {"member": "Mg", "r²SCAN+rVV10": 29.2, "PBEsol": -28.6, "LDA": 1.9, "HSE06": -59.1}, {"member": "Zn", "r²SCAN+rVV10": 33.2, "PBEsol": -26.1, "LDA": 4.9, "HSE06": -57.8}], "agreement": {"margin": 1.5, "all methods": {"on_each_member's_sign": {"agree": 0, "disagree": 3}, "on_each_pair's_order": {"agree": 0, "disagree": 1, "too_close_to_tell": 2}}, "PBEsol against r²SCAN+rVV10": {"on_each_member's_sign": {"agree": 0, "disagree": 3}, "on_each_pair's_order": {"agree": 1, "disagree": 1, "too_close_to_tell": 1}, "mean_difference": -55.4, "mean_absolute_difference_as_percent_of_the_mean_size": 180.7, "mean_absolute_difference_in_changes_between_members_as_percent_of_their_mean_size": 257.5}, "LDA against r²SCAN+rVV10": {"on_each_member's_sign": {"agree": 3, "disagree": 0}, "on_each_pair's_order": {"agree": 1, "disagree": 0, "too_close_to_tell": 2}, "mean_difference": -26.4, "mean_absolute_difference_as_percent_of_the_mean_size": 86.1, "mean_absolute_difference_in_changes_between_members_as_percent_of_their_mean_size": 120.0}, "HSE06 against r²SCAN+rVV10": {"on_each_member's_sign": {"agree": 0, "disagree": 3}, "on_each_pair's_order": {"agree": 0, "disagree": 1, "too_close_to_tell": 2}, "mean_difference": -86.2, "mean_absolute_difference_as_percent_of_the_mean_size": 281.3, "mean_absolute_difference_in_changes_between_members_as_percent_of_their_mean_size": 295.0}}}, {"quantity": "the α-PbO₂-type phase's energy over the rutile one's, in meV per formula unit", "methods_and_checks": ["DFT in VASP at 0 K, in small ordered cells, from structures that the learned potential PET-MAD proposed. Each functional has its own relaxations, but for HSE06, which is on the r²SCAN+rVV10 structures. Of the checks against measurements that bear on such cells, r²SCAN+rVV10 passed none and missed 1, as the members' records say. A doped cell is one arrangement in one shape of cell, either of which can decide the sign of a change. Every method here puts undoped anatase, brookite and α-PbO₂-type TiO₂ below rutile, though all three are measured to lie above it."], "members": [{"member": "Be", "note": "The rutile cell is partly rebuilt, since its framework has 1 bond that the ideal phase lacks. The α-PbO₂-type cell is partly rebuilt, since its framework has 1 bond that the ideal phase lacks.", "r²SCAN+rVV10": -8.9, "PBEsol": -2.5, "LDA": -12.5, "HSE06": 13.9}, {"member": "Mg", "r²SCAN+rVV10": -8.4, "PBEsol": -4.8, "LDA": -8.9, "HSE06": 7.5}, {"member": "Zn", "r²SCAN+rVV10": -13.2, "PBEsol": -9.2, "LDA": -13.7, "HSE06": 2.0}], "agreement": {"margin": 1.5, "all methods": {"on_each_member's_sign": {"agree": 0, "disagree": 3}, "on_each_pair's_order": {"agree": 1, "disagree": 1, "too_close_to_tell": 1}}, "PBEsol against r²SCAN+rVV10": {"on_each_member's_sign": {"agree": 3, "disagree": 0}, "on_each_pair's_order": {"agree": 2, "disagree": 0, "too_close_to_tell": 1}, "mean_difference": 4.67, "mean_absolute_difference_as_percent_of_the_mean_size": 45.9, "mean_absolute_difference_in_changes_between_members_as_percent_of_their_mean_size": 58.3}, "LDA against r²SCAN+rVV10": {"on_each_member's_sign": {"agree": 3, "disagree": 0}, "on_each_pair's_order": {"agree": 1, "disagree": 0, "too_close_to_tell": 2}, "mean_difference": -1.53, "mean_absolute_difference_as_percent_of_the_mean_size": 15.1, "mean_absolute_difference_in_changes_between_members_as_percent_of_their_mean_size": 64.6}, "HSE06 against r²SCAN+rVV10": {"on_each_member's_sign": {"agree": 0, "disagree": 3}, "on_each_pair's_order": {"agree": 2, "disagree": 0, "too_close_to_tell": 1}, "mean_difference": 18.0, "mean_absolute_difference_as_percent_of_the_mean_size": 176.7, "mean_absolute_difference_in_changes_between_members_as_percent_of_their_mean_size": 158.3}}}]}